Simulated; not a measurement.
{"formula": "Sc6Ru5Ir", "space_group": "Immm", "property": "Mössbauer parameters", "of": {"nucleus": "193Ir"}, "method": {"name": "r²SCAN", "program": "dft", "known_error": "These runs use's own PAW data, which differ from the ground state's."}, "notes": ["Spin–orbit coupling is left out, which can move the gradients at and beside Ir. In our tests it moved some heavy elements' by next to nothing, and Bi's in Bi₂Se₃ by over half."], "caution": "Some of these results are doubtful; see the notes after them.", "structure": {"cell": {"a": 4.519, "b": 6.388, "c": 13.554}, "sites": [["Sc", "4g", 0, 0.2475, 0], ["Sc", "8l", 0, 0.2513, 0.3325], ["Ru", "2b", 0, 0.5, 0.5], ["Ru", "4i", 0, 0, 0.1671], ["Ru", "4j", 0.5, 0, 0.3343], ["Ir", "2c", 0.5, 0.5, 0]], "relaxed_in": "r²SCAN", "starting_structure": "a calculated one from the Alexandria database"}, "values": {"sites": {"Ir": {"isomer_shift_mm_per_s": 1.37, "quadrupole_splitting_mm_per_s": 0.11}}}, "ground_state": {"method": "r²SCAN", "program": "dft", "energy_above_hull_meV_per_atom": 0, "magnetic_order": "none"}, "notes_on_the_results": {"notes": ["The parameters are for atoms at rest. Velocities are for the γ ray of 73 keV. The splitting has the sign of eQVzz, for the ground level's tabulated quadrupole moment Q of +751 mb (Stone, IAEA, INDC(NDS)-0833, 2021).", "At Ir, a coarser mesh of k-points changes the quadrupole splitting by 0.04 mm/s.", "So its gradient, in 10²¹ V/m², isn't given as a value: Vzz = +0.66 along c and η = 0.75.", "By Löwdin's projections in the DFT code, Ir's d orbitals hold 8.15 electrons, and dxy + dx²−y² − (dxz + dyz)/2 − dz² is −0.01, with z along the axis of Vzz. These counts move charge from anions to cations, so they compare only between sites with like neighbours, and to about 0.03 electron. A positive imbalance makes Vzz more positive, but uneven p orbitals, which aren't counted, often outweigh it.", "The isomer shift is against Ir metal, from the density at the nucleus by a straight line that is fitted to the measured shifts of 7 sites. So few sites make the known error itself unsure, and five of them are complex ions, which we calculated in salts of our own choice."]}, "run_times": {"this_property": ["r²SCAN single point with electric field gradients (12 atoms, 960 k-points): 68 s on 4 vCPUs (Intel Xeon).", "r²SCAN single point with electric field gradients on a coarser k-mesh as a check (12 atoms, 480 k-points): 72 s on 4 vCPUs (Intel Xeon).", "r²SCAN single point (12 atoms, 480 k-points): 14 s on 16 vCPUs (AMD EPYC).", "Together these used 13 vCPU-minutes."]}}